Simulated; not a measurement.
{"formula": "CuC4ONH7Cl", "space_group": "C2/m", "property": "large polarons", "method": {"name": "r²SCAN+rVV10, by Fröhlich's model and Feynman's solution of it, from the band masses, the Born charges and the vibrations at Γ, with the response to a field in r²SCAN", "program": "dft", "known_error": "In our tests on six simple semiconductors and halides, the electrons' coupling lay within 20% of the value that follows from measurements in five (listed by Devreese, arXiv:cond-mat/0004497) and was half of it in CuCl (whose measured phonon we took from memory), and holes, edges of d or f bands and compounds of Pb, Bi or Po weren't tested."}, "notes": ["Masses are in electron masses, at the polar phonons' energy from each band edge, and α is the Fröhlich coupling. The model leaves out short-range forces, which can trap a carrier whatever its α.", "Here k is in the reciprocal vectors of the cell that is given.", "The remaining notes are on the crystal's structure and ground state.", "r²SCAN binds monovalent Cu in halides too weakly against divalent Cu and the metal, by 0.3 to 0.5 eV for each Cu atom in our tests against measurement. So it makes the real CuCl, CuBr and CuI unstable, and halides with less Cu too stable.", "r²SCAN+rVV10 puts Cu's and Ag's filled d levels too high, so such a compound's gap is typically 0.6 to 1.1 eV too narrow, and can close."], "caution": "Some of these results are doubtful; see the notes after them.", "values": {"electron_frohlich_coupling": 2.84, "electron_polaron_binding_meV": 87, "electron_polaron_mass_m_e": 6.5, "hole_frohlich_coupling": 4.54, "hole_polaron_binding_meV": 144, "hole_polaron_mass_m_e": null, "mean_longitudinal_polar_phonon_meV": 29}, "structure": {"cell": {"a": 11.494, "b": 8.53, "c": 8.085, "beta": 130.55}, "sites": [["N", "4i", 0.0831, 0, 0.7338], ["H", "4i", 0.3261, 0, 0.9474], ["H", "8j", 0.0718, 0.2435, 0.6993], ["H", "8j", 0.1738, 0.1485, 0.6328], ["H", "8j", 0.2432, 0.104, 0.0403], ["Cu", "4i", 0.0883, 0, 0.2454], ["C", "4i", 0.2342, 0, 0.9545], ["C", "4i", 0.2898, 0, 0.4607], ["C", "8j", 0.0719, 0.1414, 0.6182], ["O", "4i", 0.4201, 0, 0.5943], ["Cl", "4g", 0, 0.2106, 0]], "relaxed_in": "r²SCAN+rVV10", "starting_structure": "a measured one from the Crystallography Open Database"}, "ground_state": {"method": "r²SCAN+rVV10", "program": "dft", "energy_above_hull_meV_per_atom": 221, "magnetic_order": "none"}, "notes_on_the_results": {"notes": ["ε∞ is 2.79 and ε₀ is 3.39, and 1/ε∞ − 1/ε₀, as a mean over directions, is 0.0638. The longitudinal polar modes that screen most lie between 11 and 141 meV. One mean stands for them only roughly.", "Electrons, at the zone-boundary point k = (1, 0, 0): the conductivity mass is 3.4, and α uses ⟨√m⟩² = 3.5. Summed over the polar modes, α is 2.84, and with a mean phonon of 30 meV the length √(ħ/2mω) is 6.0 Å. The polaron is bound by 87.1 meV, and its mass is 6.5. With the band's anisotropy, the coupling adds to the polaron's mass, to first order, as α = 3.16 would in a round band. By direction and band, the masses run from about 2.1 to 8.5 or more, so one mass stands for them only roughly.", "Holes, at a point near k = (0, 0.33, 0): the conductivity mass is 6.7, and α uses ⟨√m⟩² = 9.3. Summed over the polar modes, α is 4.54, and with a mean phonon of 30 meV the length √(ħ/2mω) is 3.7 Å. The polaron is bound by 144 meV, and its mass is 38. With the band's anisotropy, the coupling adds to the polaron's mass, to first order, as α = 6.98 would in a round band. By direction and band, the masses run from about 2.4 to 41 or more, so one mass stands for them only roughly. The polaron's mass counts as no value, since at so strong a coupling it rises steeply with any error in α, and the carrier may trap itself. Many carriers would lie further from the edge than the band was followed, so the conductivity mass and the polaron's mass are rough. At the zone-boundary point k = (1, 0, 0) the valence bands are within 0.04 eV of this edge, which a parabola with that conductivity mass wouldn't be, so the holes' values are rough.", "Each band within 0.12 eV of an edge is calculated out to 0.4 Å⁻¹ from it, and interpolated smoothly between the calculated directions. The conductivity mass is from the carriers' mean squared speed in those bands, by Boltzmann's weights. Their kT is set to two fifths of the phonons' energy, so that a parabolic band's current would be carried at that energy.", "For the coupling and the range of masses, a band is taken as a parabola in each direction, which understates α and the polaron's mass where it flattens further out. Where it doesn't reach the phonons' energy, the parabola is fitted where it comes nearest to that, and is rough. In the coupling, a split-off band counts by its Boltzmann factor at 300 K, or is left out if it's over 0.04 eV away and flat in some direction. A polaron's mass is the conductivity mass times the factor that Feynman's whole solution gives for the ellipsoid that best fits its band.", "The lowest vibration at Γ, at 35 cm⁻¹, is too near zero to tell whether the crystal would distort.", "The remaining notes are on the crystal's structure and ground state.", "Its volume ends 5% smaller than in the measured structure from which it began. The calculation leaves out thermal and zero-point expansion."]}, "run_times": {"this_property": ["r²SCAN+rVV10 finite-difference Γ-point phonons with their ground state (30 atoms, 60 k-points): 3.5 min on 16 vCPUs (AMD EPYC).", "r²SCAN DFPT permittivity and Born charges with their ground state (30 atoms, 60 k-points, further k-points of its own for the field's response): 17 s on 16 vCPUs (AMD EPYC).", "r²SCAN+rVV10 single point with band energies, 2 runs (30 atoms, 32 k-points): 11 s (bands at 105 k-points) and 17 s (bands at 196 k-points) on 16 vCPUs (AMD EPYC).", "Together these used 68 vCPU-minutes."]}}